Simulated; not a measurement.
{"formula": "Ba2Zn4Ga3Sn", "space_group": "P-4m2", "property": "Mössbauer parameters", "of": {"nucleus": "119Sn"}, "method": {"name": "r²SCAN", "program": "dft", "known_error": "In our tests its isomer shifts missed 27 measured ones by 0.12 mm/s on average, and its splittings were typically a quarter off, and too large for tin(II)."}, "notes": ["The parameters are for atoms at rest. Velocities are for the γ ray of 23.87 keV. The splitting has the sign of eQVzz, for the excited level's tabulated quadrupole moment Q of −132 mb (Stone, IAEA, INDC(NDS)-0833, 2021).", "The isomer shift is against CaSnO₃ or SnO₂, from the density at the nucleus by a straight line that is fitted to the measured shifts of 27 sites. How well it ranks similar crystals hasn't been tested.", "Spin–orbit coupling is left out, which can move the gradients at and beside Sn. In our tests it moved some heavy elements' by next to nothing, and Bi's in Bi₂Se₃ by over half."], "values": {"sites": {"Sn": {"isomer_shift_mm_per_s": 2.09, "quadrupole_splitting_mm_per_s": 1.29, "Vzz_1e21_V_per_m2": -15.5, "asymmetry": 0, "Vzz_axis": "along c"}}}, "structure": {"cell": {"a": 4.535, "c": 11.074}, "sites": [["Ba", "2g", 0, 0.5, 0.2422], ["Zn", "1a", 0, 0, 0], ["Zn", "1b", 0.5, 0.5, 0], ["Zn", "2g", 0, 0.5, 0.6415], ["Ga", "1c", 0.5, 0.5, 0.5], ["Ga", "2g", 0, 0.5, 0.8786], ["Sn", "1d", 0, 0, 0.5]], "relaxed_in": "r²SCAN", "starting_structure": "a calculated one from the Alexandria database"}, "ground_state": {"method": "r²SCAN", "program": "dft", "energy_above_hull_meV_per_atom": 63, "magnetic_order": "none"}, "notes_on_the_results": {"notes": ["By Löwdin's projections, Sn's valence shell holds 1.48 s and 3.04 p electrons, of which the p orbital along the axis of Vzz holds 1.17 electrons, and the two across it 0.94 each on average. These counts move charge from anions to cations, so they compare only between sites with like neighbours, and to about 0.03 electron. In our tests such counts followed large changes of a gradient, but not always those of about 10%. In a few test crystals an s electron was worth about +3.6 mm/s of shift, and a p electron −0.4."]}, "run_times": {"this_property": ["r²SCAN single point with electric field gradients (10 atoms, 1,690 k-points): 29 s on 16 vCPUs (AMD EPYC).", "r²SCAN single point with electric field gradients (10 atoms, 784 k-points): 54 s on 4 vCPUs (AMD EPYC).", "r²SCAN single point (10 atoms, 384 k-points): 44 s on 4 vCPUs (AMD EPYC).", "Together these used 14 vCPU-minutes."]}}